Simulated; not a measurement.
{"formula": "Cu2MgSiSe4", "space_group": "Pmn2_1", "property": "Seebeck coefficient against doping and temperature", "of": {"carriers": "electrons"}, "method": {"name": "Boltzmann equation at a constant relaxation time, on HSE06's bands with spin–orbit coupling, as our own script fitted them to its levels and r²SCAN's", "program": "The DFT code and BoltzTraP2 26.3.1"}, "notes": ["BoltzTraP2 interpolated the bands from 113 k-points that symmetry leaves distinct, and misses further points near the edges by about 2 meV.", "Each mass is that of one parabolic band with as many electrons and the same conductivity or Seebeck coefficient.", "The values without an axis are for grains of all orientations side by side.", "While one sign of carrier conducts, the coefficient depends on how the relaxation time changes with energy, and not on its length. The second set of values has scattering in proportion to the density of states, which in doped crystals missed measurements by more, nearly always falling short, and sometimes had the wrong sign.", "Doping only moves the Fermi level in the static crystal's bands, which is crude at 10²¹ per cm³. Phonon drag and polarons are left out, and whether the crystal can be so doped or so heated isn't calculated.", "The remaining notes are on the crystal's structure and ground state.", "r²SCAN puts Cu's and Ag's filled d levels too high, so such a compound's gap is typically 0.6 to 1.1 eV too narrow, and can close."], "caution": "Some of these results are doubtful; see the notes after them.", "values": {"net_doping_per_cm3": [1e+18, 1e+19, 1e+20, 1e+21], "seebeck_coefficient_microvolt_per_K": {"300 K": [-276, -109, -39, null], "600 K": [-370, -185, -88, null], "900 K": [-448, -260, -142, null]}, "seebeck_coefficient_with_scattering_by_density_of_states_microvolt_per_K": {"300 K": [-226, -71, 23, null], "600 K": [-311, -129, 9, null], "900 K": [-367, -177, -20, null]}, "seebeck_coefficient_by_axis_microvolt_per_K": {"a": {"300 K": [-277, -110, -44, null], "600 K": [-374, -191, -105, null], "900 K": [-463, -278, -170, null]}, "b": {"300 K": [-276, -108, -32, null], "600 K": [-367, -182, -68, null], "900 K": [-434, -245, -110, null]}, "c": {"300 K": [-276, -107, -39, null], "600 K": [-368, -183, -85, null], "900 K": [-442, -255, -133, null]}}, "conductivity_over_relaxation_time_1e18_per_ohm_m_s": {"300 K": [0.15, 1.4, 10, null], "600 K": [0.14, 1.3, 9.3, null], "900 K": [0.12, 1.1, 7.9, null]}, "conductivity_over_relaxation_time_by_axis_1e18_per_ohm_m_s": {"a": {"300 K": [0.15, 1.5, 12, null], "600 K": [0.14, 1.4, 11, null], "900 K": [0.13, 1.2, 9.8, null]}, "b": {"300 K": [0.14, 1.3, 8.9, null], "600 K": [0.12, 1.2, 7.8, null], "900 K": [0.1, 0.96, 6.3, null]}, "c": {"300 K": [0.15, 1.4, 10, null], "600 K": [0.14, 1.3, 9.3, null], "900 K": [0.12, 1.1, 7.7, null]}}, "fermi_level_above_the_conduction_band_bottom_eV": {"300 K": [-0.01, 0.08, 0.34, null], "600 K": [-0.09, 0.05, 0.3, null], "900 K": [-0.2, -0.01, 0.25, null]}, "conductivity_mass_in_electron_masses": {"300 K": [0.19, 0.2, 0.28, null], "600 K": [0.21, 0.22, 0.3, null], "900 K": [0.24, 0.26, 0.36, null]}, "seebeck_mass_in_electron_masses": {"300 K": [0.18, 0.18, 0.28, null], "600 K": [0.19, 0.2, 0.34, null], "900 K": [0.23, 0.25, 0.41, null]}, "highest_power_factor_over_relaxation_time_1e10_W_per_m_K2_s": {"300 K": 5.5, "600 K": 19, "900 K": 32}, "doping_at_that_power_factor_per_cm3": {"300 K": 4e+20, "600 K": 6e+20, "900 K": 8e+20}, "seebeck_coefficient_at_that_power_factor_microvolt_per_K": {"300 K": -46, "600 K": -81, "900 K": -102}, "with_a_coefficient_of_at_least_100_microvolt_per_K": {"highest_power_factor_over_relaxation_time_1e10_W_per_m_K2_s": {"300 K": 1.7, "600 K": 5.3}, "doping_at_that_power_factor_per_cm3": {"300 K": 7e+18, "600 K": 5e+19}, "seebeck_coefficient_at_that_power_factor_microvolt_per_K": {"300 K": -134, "600 K": -101}}, "gap_of_these_bands_eV": 2.07}, "structure": {"cell": {"a": 7.955, "b": 6.782, "c": 6.514}, "sites": [["Cu", "4b", 0.2474, 0.177, 0], ["Mg", "2a", 0, 0.3461, 0.4889], ["Si", "2a", 0, 0.6764, 0.9913], ["Se", "2a", 0, 0.3533, 0.8868], ["Se", "2a", 0, 0.6967, 0.344], ["Se", "4b", 0.2315, 0.8409, 0.8678]], "relaxed_in": "r²SCAN", "starting_structure": "a measured one from the Crystallography Open Database"}, "ground_state": {"method": "r²SCAN", "program": "dft", "energy_above_hull_meV_per_atom": 14, "magnetic_order": "none"}, "notes_on_the_results": {"notes": ["The bands are r²SCAN's, corrected by a fit to HSE06's own levels at 50 k-points. Near the edges the fit misses a point that is left out of it by about 10 meV, on average.", "The bands have a gap of 2.07 eV, against a gap of 1.33 eV in r²SCAN with spin–orbit coupling.", "Within 0.3 eV of their bottom, the conduction bands have minima at Γ (one valley). Near the valence band's top the fit misses one of HSE06's own levels by 39 meV.", "A null Seebeck coefficient at one doping is where the Fermi level would lie over 0.5 eV beyond the gap, which wasn't calculated.", "The highest power factor is sought among the dopings of 10¹⁷ to 10²¹ per cm³ that give the coefficient the carriers' own sign, and leave the Fermi level within 0.5 eV of the gap. At 300, 600 and 900 K it is still rising at one of those limits. At 300 and 600 K its coefficient is under 100 μV/K in size, so the carriers' own conduction of heat would leave a poor thermoelectric."], "on_the_method": {"known_error": "In our only tests with gaps over 1 eV in r²SCAN, on three oxides and TiCoSb, whose gaps reach 2.2 eV, it fell short of all 14 measured coefficients, typically by a third."}}, "run_times": {"this_property": ["r²SCAN+SOC single point with band energies, 6 runs (16 atoms, 36 k-points): from 20 s (bands at 4 k-points) to 67 s (bands at 38 k-points) on 16 vCPUs (AMD EPYC), summing to 4.5 min.", "Gaussian-process model of a hybrid's correction to the bands, 4 runs: 2 to 3 s each on 4 vCPUs (AMD EPYC), summing to 9 s.", "HSE06+SOC single point with band energies, 7 runs (16 atoms, 3×3×3 k-mesh, bands at 6 k-points, light settings): 6.0 to 7.4 min each on 16 vCPUs (AMD EPYC), summing to 46 min.", "BoltzTraP2, band interpolation and Boltzmann transport (16 atoms, 18 bands, 113 irreducible k-points): 10 s on 4 vCPUs (AMD EPYC).", "BoltzTraP2, band interpolation and search for valleys (16 atoms, 18 bands, 113 irreducible k-points): 8 s on 4 vCPUs (AMD EPYC).", "Together these used 14 vCPU-hours."]}}